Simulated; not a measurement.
{"series": "A molecule breaks one of a surface atom's bonds (the etchant: HCl; the proton's relay: none; the surface: α-cristobalite SiO₂(101) with 4.9 single silanols per nm²; the site: 1; the bond: to *O (a back bond); the atom's end groups: F; the atom's bonds to the solid: 3)", "what_changes": "the reacting element", "about": "These values are gathered from the members' own records, and the series may have further members that aren't given here. A pair of members is compared in the methods that have both. The methods disagree on it if two put it in opposite orders, each by more than any stated margin, and it's otherwise too close to tell if one is within that margin. Signs are counted likewise. A percentage is null where the mean size is within the margin. Agreement between methods doesn't show that they're right.", "quantities": [{"quantity": "the barrier from the lowest earlier minimum on the surface to the saddle, in eV", "methods_and_checks": ["Plane-wave PAW DFT on slabs in VASP 6.6.1, with no zero-point terms. A learned potential proposed the structures, r²SCAN+rVV10 converged them, and any other method is a single point on those. Where 17 saddles from the same search were set against experiments, mostly for small molecules on silicon and metals, r²SCAN+rVV10's energy from the gas was off by 0.38 eV on average (70% of their mean size), and too low in 16. Against seven measured activation energies of eliminations from silanes, halodisilanes and germanes in the gas, r²SCAN+rVV10 with zero-point terms was off by 0.18 eV on average (8%), and missed our mark on the changes between like reactions (0.28 eV off, or about 100% of their mean size). On those molecules ωB97M-V (7%) and CCSD(T) (5%) met our marks. The highest step of one atom's removal didn't predict the measured activation energies of eight whole etches of Si and SiO₂, and missed our mark. Three of those, all by halogens or their atoms, had a stage for which no path to a stable product was found, and the other five were off by 0.8 eV on average (about 80%). These checks, and any counts of repeated searches, are from calculations in our DFT code, another code. The quickest 26 of 28 steps that were searched afresh in both codes had the same sort of outcome, though in one a search found only a part of the path. Their r²SCAN+rVV10 barriers and other energies differed by a mean 0.018 eV (under 2%), and by at most 0.05 eV but for two reaction energies (0.13 and 0.28 eV), whose searches probably found different products. The other 2 weren't compared. RPBE has no dispersion term, so can put a state that dispersion binds, as it does a large adsorbed molecule, far too high. The methods' agreement is therefore also counted without it. A value “on a cluster” is a hybrid's on the slab, corrected to the named method on a cluster that is cut from it, and so isn't independent of that hybrid's."], "members": [{"member": "Ge", "r²SCAN+rVV10": 0.99, "CCSD(T) on a cluster": 1.34, "HSE06-D3(BJ)": 1.1, "rev-vdW-DF2": 1.0, "RPBE": 1.13, "ωB97M-V on a cluster": 1.19}, {"member": "Hf", "note": "The bond may stay as a dative one, so this is an addition across it.", "r²SCAN+rVV10": 0.23, "HSE06-D3(BJ)": 0.27, "rev-vdW-DF2": 0.23, "RPBE": 0.27, "ωB97M-V on a cluster": 0.36}, {"member": "Sn", "note": "The bond may stay as a dative one, so this is an addition across it.", "r²SCAN+rVV10": 0.22, "CCSD(T) on a cluster": 0.44, "HSE06-D3(BJ)": 0.31, "rev-vdW-DF2": 0.24, "RPBE": 0.33, "ωB97M-V on a cluster": 0.38}, {"member": "Ti", "note": "The bond may stay as a dative one, so this is an addition across it.", "r²SCAN+rVV10": 0.54, "CCSD(T) on a cluster": 0.74, "HSE06-D3(BJ)": 0.64, "rev-vdW-DF2": 0.6, "RPBE": 0.73, "ωB97M-V on a cluster": 0.73}, {"member": "Zr", "note": "The bond may stay as a dative one, so this is an addition across it.", "r²SCAN+rVV10": 0.22, "CCSD(T) on a cluster": 0.36, "HSE06-D3(BJ)": 0.27, "rev-vdW-DF2": 0.23, "RPBE": 0.27, "ωB97M-V on a cluster": 0.36}], "agreement": {"margin": 0.03, "all methods but CCSD(T) on a cluster and RPBE and ωB97M-V on a cluster": {"on_each_member's_sign": {"agree": 5, "disagree": 0}, "on_each_pair's_order": {"agree": 7, "disagree": 0, "too_close_to_tell": 3}}, "all methods": {"on_each_member's_sign": {"agree": 5, "disagree": 0}, "on_each_pair's_order": {"agree": 7, "disagree": 0, "too_close_to_tell": 3}}, "HSE06-D3(BJ) against r²SCAN+rVV10": {"on_each_member's_sign": {"agree": 5, "disagree": 0}, "on_each_pair's_order": {"agree": 7, "disagree": 0, "too_close_to_tell": 3}, "mean_difference": 0.078, "mean_absolute_difference_as_percent_of_the_mean_size": 17.7, "mean_absolute_difference_in_changes_between_members_as_percent_of_their_mean_size": 10.2}, "rev-vdW-DF2 against r²SCAN+rVV10": {"on_each_member's_sign": {"agree": 5, "disagree": 0}, "on_each_pair's_order": {"agree": 7, "disagree": 0, "too_close_to_tell": 3}, "mean_difference": 0.02, "mean_absolute_difference_as_percent_of_the_mean_size": 4.5, "mean_absolute_difference_in_changes_between_members_as_percent_of_their_mean_size": 7.0}, "RPBE against r²SCAN+rVV10": {"on_each_member's_sign": {"agree": 5, "disagree": 0}, "on_each_pair's_order": {"agree": 7, "disagree": 0, "too_close_to_tell": 3}, "mean_difference": 0.106, "mean_absolute_difference_as_percent_of_the_mean_size": 24.1, "mean_absolute_difference_in_changes_between_members_as_percent_of_their_mean_size": 21.0}, "ωB97M-V on a cluster against r²SCAN+rVV10": {"on_each_member's_sign": {"agree": 5, "disagree": 0}, "on_each_pair's_order": {"agree": 7, "disagree": 0, "too_close_to_tell": 3}, "mean_difference": 0.164, "mean_absolute_difference_as_percent_of_the_mean_size": 37.3, "mean_absolute_difference_in_changes_between_members_as_percent_of_their_mean_size": 10.2}, "CCSD(T) on a cluster against r²SCAN+rVV10": {"on_each_member's_sign": {"agree": 4, "disagree": 0}, "on_each_pair's_order": {"agree": 5, "disagree": 0, "too_close_to_tell": 1}, "mean_difference": 0.228, "mean_absolute_difference_as_percent_of_the_mean_size": 46.2, "mean_absolute_difference_in_changes_between_members_as_percent_of_their_mean_size": 24.7}}}, {"quantity": "the largest rise on the whole way from the reactants to the products, any desorption included, in eV", "methods_and_checks": ["Plane-wave PAW DFT on slabs in VASP 6.6.1, with no zero-point terms. A learned potential proposed the structures, r²SCAN+rVV10 converged them, and any other method is a single point on those. Where 17 saddles from the same search were set against experiments, mostly for small molecules on silicon and metals, r²SCAN+rVV10's energy from the gas was off by 0.38 eV on average (70% of their mean size), and too low in 16. Against seven measured activation energies of eliminations from silanes, halodisilanes and germanes in the gas, r²SCAN+rVV10 with zero-point terms was off by 0.18 eV on average (8%), and missed our mark on the changes between like reactions (0.28 eV off, or about 100% of their mean size). On those molecules ωB97M-V (7%) and CCSD(T) (5%) met our marks. The highest step of one atom's removal didn't predict the measured activation energies of eight whole etches of Si and SiO₂, and missed our mark. Three of those, all by halogens or their atoms, had a stage for which no path to a stable product was found, and the other five were off by 0.8 eV on average (about 80%). These checks, and any counts of repeated searches, are from calculations in our DFT code, another code. The quickest 26 of 28 steps that were searched afresh in both codes had the same sort of outcome, though in one a search found only a part of the path. Their r²SCAN+rVV10 barriers and other energies differed by a mean 0.018 eV (under 2%), and by at most 0.05 eV but for two reaction energies (0.13 and 0.28 eV), whose searches probably found different products. The other 2 weren't compared. RPBE has no dispersion term, so can put a state that dispersion binds, as it does a large adsorbed molecule, far too high. The methods' agreement is therefore also counted without it. A value “on a cluster” is a hybrid's on the slab, corrected to the named method on a cluster that is cut from it, and so isn't independent of that hybrid's."], "members": [{"member": "Ge", "r²SCAN+rVV10": 0.99, "CCSD(T) on a cluster": 1.34, "HSE06-D3(BJ)": 1.1, "rev-vdW-DF2": 1.0, "RPBE": 1.13, "ωB97M-V on a cluster": 1.19}, {"member": "Hf", "note": "The bond may stay as a dative one, so this is an addition across it.", "r²SCAN+rVV10": 0.23, "HSE06-D3(BJ)": 0.27, "rev-vdW-DF2": 0.23, "RPBE": 0.27, "ωB97M-V on a cluster": 0.36}, {"member": "Sn", "note": "The bond may stay as a dative one, so this is an addition across it.", "r²SCAN+rVV10": 0.22, "CCSD(T) on a cluster": 0.44, "HSE06-D3(BJ)": 0.31, "rev-vdW-DF2": 0.24, "RPBE": 0.33, "ωB97M-V on a cluster": 0.38}, {"member": "Ti", "note": "The bond may stay as a dative one, so this is an addition across it.", "r²SCAN+rVV10": 0.54, "CCSD(T) on a cluster": 0.74, "HSE06-D3(BJ)": 0.64, "rev-vdW-DF2": 0.6, "RPBE": 0.73, "ωB97M-V on a cluster": 0.73}, {"member": "Zr", "note": "The bond may stay as a dative one, so this is an addition across it.", "r²SCAN+rVV10": 0.22, "CCSD(T) on a cluster": 0.36, "HSE06-D3(BJ)": 0.27, "rev-vdW-DF2": 0.23, "RPBE": 0.27, "ωB97M-V on a cluster": 0.36}], "agreement": {"margin": 0.03, "all methods but CCSD(T) on a cluster and RPBE and ωB97M-V on a cluster": {"on_each_member's_sign": {"agree": 5, "disagree": 0}, "on_each_pair's_order": {"agree": 7, "disagree": 0, "too_close_to_tell": 3}}, "all methods": {"on_each_member's_sign": {"agree": 5, "disagree": 0}, "on_each_pair's_order": {"agree": 7, "disagree": 0, "too_close_to_tell": 3}}, "HSE06-D3(BJ) against r²SCAN+rVV10": {"on_each_member's_sign": {"agree": 5, "disagree": 0}, "on_each_pair's_order": {"agree": 7, "disagree": 0, "too_close_to_tell": 3}, "mean_difference": 0.078, "mean_absolute_difference_as_percent_of_the_mean_size": 17.7, "mean_absolute_difference_in_changes_between_members_as_percent_of_their_mean_size": 10.2}, "rev-vdW-DF2 against r²SCAN+rVV10": {"on_each_member's_sign": {"agree": 5, "disagree": 0}, "on_each_pair's_order": {"agree": 7, "disagree": 0, "too_close_to_tell": 3}, "mean_difference": 0.02, "mean_absolute_difference_as_percent_of_the_mean_size": 4.5, "mean_absolute_difference_in_changes_between_members_as_percent_of_their_mean_size": 7.0}, "RPBE against r²SCAN+rVV10": {"on_each_member's_sign": {"agree": 5, "disagree": 0}, "on_each_pair's_order": {"agree": 7, "disagree": 0, "too_close_to_tell": 3}, "mean_difference": 0.106, "mean_absolute_difference_as_percent_of_the_mean_size": 24.1, "mean_absolute_difference_in_changes_between_members_as_percent_of_their_mean_size": 21.0}, "ωB97M-V on a cluster against r²SCAN+rVV10": {"on_each_member's_sign": {"agree": 5, "disagree": 0}, "on_each_pair's_order": {"agree": 7, "disagree": 0, "too_close_to_tell": 3}, "mean_difference": 0.164, "mean_absolute_difference_as_percent_of_the_mean_size": 37.3, "mean_absolute_difference_in_changes_between_members_as_percent_of_their_mean_size": 10.2}, "CCSD(T) on a cluster against r²SCAN+rVV10": {"on_each_member's_sign": {"agree": 4, "disagree": 0}, "on_each_pair's_order": {"agree": 5, "disagree": 0, "too_close_to_tell": 1}, "mean_difference": 0.228, "mean_absolute_difference_as_percent_of_the_mean_size": 46.2, "mean_absolute_difference_in_changes_between_members_as_percent_of_their_mean_size": 24.7}}}, {"quantity": "the saddle's energy from the gas, in eV", "methods_and_checks": ["Plane-wave PAW DFT on slabs in VASP 6.6.1, with no zero-point terms. A learned potential proposed the structures, r²SCAN+rVV10 converged them, and any other method is a single point on those. Where 17 saddles from the same search were set against experiments, mostly for small molecules on silicon and metals, r²SCAN+rVV10's energy from the gas was off by 0.38 eV on average (70% of their mean size), and too low in 16. Against seven measured activation energies of eliminations from silanes, halodisilanes and germanes in the gas, r²SCAN+rVV10 with zero-point terms was off by 0.18 eV on average (8%), and missed our mark on the changes between like reactions (0.28 eV off, or about 100% of their mean size). On those molecules ωB97M-V (7%) and CCSD(T) (5%) met our marks. The highest step of one atom's removal didn't predict the measured activation energies of eight whole etches of Si and SiO₂, and missed our mark. Three of those, all by halogens or their atoms, had a stage for which no path to a stable product was found, and the other five were off by 0.8 eV on average (about 80%). These checks, and any counts of repeated searches, are from calculations in our DFT code, another code. The quickest 26 of 28 steps that were searched afresh in both codes had the same sort of outcome, though in one a search found only a part of the path. Their r²SCAN+rVV10 barriers and other energies differed by a mean 0.018 eV (under 2%), and by at most 0.05 eV but for two reaction energies (0.13 and 0.28 eV), whose searches probably found different products. The other 2 weren't compared. RPBE has no dispersion term, so can put a state that dispersion binds, as it does a large adsorbed molecule, far too high. The methods' agreement is therefore also counted without it. A value “on a cluster” is a hybrid's on the slab, corrected to the named method on a cluster that is cut from it, and so isn't independent of that hybrid's."], "members": [{"member": "Ge", "r²SCAN+rVV10": 0.49, "CCSD(T) on a cluster": 0.86, "HSE06-D3(BJ)": 0.61, "rev-vdW-DF2": 0.52, "RPBE": 0.97, "ωB97M-V on a cluster": 0.71}, {"member": "Hf", "note": "The bond may stay as a dative one, so this is an addition across it.", "r²SCAN+rVV10": -0.28, "HSE06-D3(BJ)": -0.17, "rev-vdW-DF2": -0.2, "RPBE": 0.28, "ωB97M-V on a cluster": -0.13}, {"member": "Sn", "note": "The bond may stay as a dative one, so this is an addition across it.", "r²SCAN+rVV10": -0.28, "CCSD(T) on a cluster": -0.03, "HSE06-D3(BJ)": -0.18, "rev-vdW-DF2": -0.23, "RPBE": 0.19, "ωB97M-V on a cluster": -0.1}, {"member": "Ti", "note": "The bond may stay as a dative one, so this is an addition across it.", "r²SCAN+rVV10": 0.04, "CCSD(T) on a cluster": 0.26, "HSE06-D3(BJ)": 0.15, "rev-vdW-DF2": 0.13, "RPBE": 0.58, "ωB97M-V on a cluster": 0.25}, {"member": "Zr", "note": "The bond may stay as a dative one, so this is an addition across it.", "r²SCAN+rVV10": -0.28, "CCSD(T) on a cluster": -0.12, "HSE06-D3(BJ)": -0.18, "rev-vdW-DF2": -0.2, "RPBE": 0.28, "ωB97M-V on a cluster": -0.12}], "agreement": {"margin": 0.03, "all methods but CCSD(T) on a cluster and RPBE and ωB97M-V on a cluster": {"on_each_member's_sign": {"agree": 5, "disagree": 0}, "on_each_pair's_order": {"agree": 7, "disagree": 0, "too_close_to_tell": 3}}, "all methods": {"on_each_member's_sign": {"agree": 2, "disagree": 3}, "on_each_pair's_order": {"agree": 7, "disagree": 1, "too_close_to_tell": 2}}, "HSE06-D3(BJ) against r²SCAN+rVV10": {"on_each_member's_sign": {"agree": 5, "disagree": 0}, "on_each_pair's_order": {"agree": 7, "disagree": 0, "too_close_to_tell": 3}, "mean_difference": 0.108, "mean_absolute_difference_as_percent_of_the_mean_size": 39.4, "mean_absolute_difference_in_changes_between_members_as_percent_of_their_mean_size": 2.7}, "rev-vdW-DF2 against r²SCAN+rVV10": {"on_each_member's_sign": {"agree": 5, "disagree": 0}, "on_each_pair's_order": {"agree": 7, "disagree": 0, "too_close_to_tell": 3}, "mean_difference": 0.066, "mean_absolute_difference_as_percent_of_the_mean_size": 24.1, "mean_absolute_difference_in_changes_between_members_as_percent_of_their_mean_size": 8.1}, "RPBE against r²SCAN+rVV10": {"on_each_member's_sign": {"agree": 2, "disagree": 3}, "on_each_pair's_order": {"agree": 7, "disagree": 0, "too_close_to_tell": 3}, "mean_difference": 0.522, "mean_absolute_difference_as_percent_of_the_mean_size": 190.5, "mean_absolute_difference_in_changes_between_members_as_percent_of_their_mean_size": 14.0}, "ωB97M-V on a cluster against r²SCAN+rVV10": {"on_each_member's_sign": {"agree": 5, "disagree": 0}, "on_each_pair's_order": {"agree": 7, "disagree": 0, "too_close_to_tell": 3}, "mean_difference": 0.184, "mean_absolute_difference_as_percent_of_the_mean_size": 67.2, "mean_absolute_difference_in_changes_between_members_as_percent_of_their_mean_size": 10.2}, "CCSD(T) on a cluster against r²SCAN+rVV10": {"on_each_member's_sign": {"agree": 3, "disagree": 0, "too_close_to_tell": 1}, "on_each_pair's_order": {"agree": 5, "disagree": 0, "too_close_to_tell": 1}, "mean_difference": 0.25, "mean_absolute_difference_as_percent_of_the_mean_size": 91.7, "mean_absolute_difference_in_changes_between_members_as_percent_of_their_mean_size": 25.1}}}, {"quantity": "the adsorption energy, in eV", "methods_and_checks": ["Plane-wave PAW DFT on slabs in VASP 6.6.1, with no zero-point terms. A learned potential proposed the structures, r²SCAN+rVV10 converged them, and any other method is a single point on those. Where 17 saddles from the same search were set against experiments, mostly for small molecules on silicon and metals, r²SCAN+rVV10's energy from the gas was off by 0.38 eV on average (70% of their mean size), and too low in 16. Against seven measured activation energies of eliminations from silanes, halodisilanes and germanes in the gas, r²SCAN+rVV10 with zero-point terms was off by 0.18 eV on average (8%), and missed our mark on the changes between like reactions (0.28 eV off, or about 100% of their mean size). On those molecules ωB97M-V (7%) and CCSD(T) (5%) met our marks. The highest step of one atom's removal didn't predict the measured activation energies of eight whole etches of Si and SiO₂, and missed our mark. Three of those, all by halogens or their atoms, had a stage for which no path to a stable product was found, and the other five were off by 0.8 eV on average (about 80%). These checks, and any counts of repeated searches, are from calculations in our DFT code, another code. The quickest 26 of 28 steps that were searched afresh in both codes had the same sort of outcome, though in one a search found only a part of the path. Their r²SCAN+rVV10 barriers and other energies differed by a mean 0.018 eV (under 2%), and by at most 0.05 eV but for two reaction energies (0.13 and 0.28 eV), whose searches probably found different products. The other 2 weren't compared. RPBE has no dispersion term, so can put a state that dispersion binds, as it does a large adsorbed molecule, far too high. The methods' agreement is therefore also counted without it. A value “on a cluster” is a hybrid's on the slab, corrected to the named method on a cluster that is cut from it, and so isn't independent of that hybrid's."], "members": [{"member": "Ge", "r²SCAN+rVV10": -0.5, "CCSD(T) on a cluster": -0.48, "HSE06-D3(BJ)": -0.49, "rev-vdW-DF2": -0.47, "RPBE": -0.16, "ωB97M-V on a cluster": -0.48}, {"member": "Hf", "note": "The bond may stay as a dative one, so this is an addition across it.", "r²SCAN+rVV10": -0.51, "HSE06-D3(BJ)": -0.44, "rev-vdW-DF2": -0.43, "RPBE": 0.01, "ωB97M-V on a cluster": -0.49}, {"member": "Sn", "note": "The bond may stay as a dative one, so this is an addition across it.", "r²SCAN+rVV10": -0.5, "CCSD(T) on a cluster": -0.48, "HSE06-D3(BJ)": -0.49, "rev-vdW-DF2": -0.47, "RPBE": -0.13, "ωB97M-V on a cluster": -0.48}, {"member": "Ti", "note": "The bond may stay as a dative one, so this is an addition across it.", "r²SCAN+rVV10": -0.5, "CCSD(T) on a cluster": -0.48, "HSE06-D3(BJ)": -0.49, "rev-vdW-DF2": -0.47, "RPBE": -0.14, "ωB97M-V on a cluster": -0.48}, {"member": "Zr", "note": "The bond may stay as a dative one, so this is an addition across it.", "r²SCAN+rVV10": -0.5, "CCSD(T) on a cluster": -0.48, "HSE06-D3(BJ)": -0.44, "rev-vdW-DF2": -0.42, "RPBE": 0.02, "ωB97M-V on a cluster": -0.49}], "agreement": {"margin": 0.03, "all methods but CCSD(T) on a cluster and RPBE and ωB97M-V on a cluster": {"on_each_member's_sign": {"agree": 5, "disagree": 0}, "on_each_pair's_order": {"agree": 0, "disagree": 0, "too_close_to_tell": 10}}, "all methods": {"on_each_member's_sign": {"agree": 3, "disagree": 0, "too_close_to_tell": 2}, "on_each_pair's_order": {"agree": 0, "disagree": 0, "too_close_to_tell": 10}}, "HSE06-D3(BJ) against r²SCAN+rVV10": {"on_each_member's_sign": {"agree": 5, "disagree": 0}, "on_each_pair's_order": {"agree": 0, "disagree": 0, "too_close_to_tell": 10}, "mean_difference": 0.032, "mean_absolute_difference_as_percent_of_the_mean_size": 6.4, "mean_absolute_difference_in_changes_between_members_as_percent_of_their_mean_size": null}, "rev-vdW-DF2 against r²SCAN+rVV10": {"on_each_member's_sign": {"agree": 5, "disagree": 0}, "on_each_pair's_order": {"agree": 0, "disagree": 0, "too_close_to_tell": 10}, "mean_difference": 0.05, "mean_absolute_difference_as_percent_of_the_mean_size": 10.0, "mean_absolute_difference_in_changes_between_members_as_percent_of_their_mean_size": null}, "RPBE against r²SCAN+rVV10": {"on_each_member's_sign": {"agree": 3, "disagree": 0, "too_close_to_tell": 2}, "on_each_pair's_order": {"agree": 0, "disagree": 0, "too_close_to_tell": 10}, "mean_difference": 0.422, "mean_absolute_difference_as_percent_of_the_mean_size": 84.1, "mean_absolute_difference_in_changes_between_members_as_percent_of_their_mean_size": null}, "ωB97M-V on a cluster against r²SCAN+rVV10": {"on_each_member's_sign": {"agree": 5, "disagree": 0}, "on_each_pair's_order": {"agree": 0, "disagree": 0, "too_close_to_tell": 10}, "mean_difference": 0.018, "mean_absolute_difference_as_percent_of_the_mean_size": 3.6, "mean_absolute_difference_in_changes_between_members_as_percent_of_their_mean_size": null}, "CCSD(T) on a cluster against r²SCAN+rVV10": {"on_each_member's_sign": {"agree": 4, "disagree": 0}, "on_each_pair's_order": {"agree": 0, "disagree": 0, "too_close_to_tell": 6}, "mean_difference": 0.02, "mean_absolute_difference_as_percent_of_the_mean_size": 4.0, "mean_absolute_difference_in_changes_between_members_as_percent_of_their_mean_size": null}}}, {"quantity": "the reaction energy, in eV", "methods_and_checks": ["Plane-wave PAW DFT on slabs in VASP 6.6.1, with no zero-point terms. A learned potential proposed the structures, r²SCAN+rVV10 converged them, and any other method is a single point on those. Where 17 saddles from the same search were set against experiments, mostly for small molecules on silicon and metals, r²SCAN+rVV10's energy from the gas was off by 0.38 eV on average (70% of their mean size), and too low in 16. Against seven measured activation energies of eliminations from silanes, halodisilanes and germanes in the gas, r²SCAN+rVV10 with zero-point terms was off by 0.18 eV on average (8%), and missed our mark on the changes between like reactions (0.28 eV off, or about 100% of their mean size). On those molecules ωB97M-V (7%) and CCSD(T) (5%) met our marks. The highest step of one atom's removal didn't predict the measured activation energies of eight whole etches of Si and SiO₂, and missed our mark. Three of those, all by halogens or their atoms, had a stage for which no path to a stable product was found, and the other five were off by 0.8 eV on average (about 80%). These checks, and any counts of repeated searches, are from calculations in our DFT code, another code. The quickest 26 of 28 steps that were searched afresh in both codes had the same sort of outcome, though in one a search found only a part of the path. Their r²SCAN+rVV10 barriers and other energies differed by a mean 0.018 eV (under 2%), and by at most 0.05 eV but for two reaction energies (0.13 and 0.28 eV), whose searches probably found different products. The other 2 weren't compared. RPBE has no dispersion term, so can put a state that dispersion binds, as it does a large adsorbed molecule, far too high. The methods' agreement is therefore also counted without it. A value “on a cluster” is a hybrid's on the slab, corrected to the named method on a cluster that is cut from it, and so isn't independent of that hybrid's."], "members": [{"member": "Ge", "note": "It's to the lowest product found, which is at another bond or site than the path. The path's own is -0.01 eV in r²SCAN+rVV10.", "r²SCAN+rVV10": -0.42, "HSE06-D3(BJ)": -0.37, "rev-vdW-DF2": -0.36, "RPBE": 0.09}, {"member": "Hf", "note": "The bond may stay as a dative one, so this is an addition across it. It's to the lowest product found, which is at another bond or site than the path. The path's own is -0.76 eV in r²SCAN+rVV10. ", "r²SCAN+rVV10": -1.25, "HSE06-D3(BJ)": -1.17, "rev-vdW-DF2": -1.08, "RPBE": -0.68}, {"member": "Sn", "note": "The bond may stay as a dative one, so this is an addition across it. It's to the lowest product found, which is at another bond or site than the path. The path's own is -1.12 eV in r²SCAN+rVV10.", "r²SCAN+rVV10": -1.3, "HSE06-D3(BJ)": -1.2, "rev-vdW-DF2": -1.13, "RPBE": -0.71}, {"member": "Ti", "note": "The bond may stay as a dative one, so this is an addition across it. It's to the lowest product found, which is at another bond or site than the path. The path's own is -0.40 eV in r²SCAN+rVV10.", "r²SCAN+rVV10": -0.78, "HSE06-D3(BJ)": -0.7, "rev-vdW-DF2": -0.65, "RPBE": -0.23}, {"member": "Zr", "note": "The bond may stay as a dative one, so this is an addition across it. It's to the lowest product found, which is at another bond or site than the path. The path's own is -0.75 eV in r²SCAN+rVV10. ", "r²SCAN+rVV10": -1.24, "HSE06-D3(BJ)": -1.17, "rev-vdW-DF2": -1.08, "RPBE": -0.68}], "agreement": {"margin": 0.03, "all methods but RPBE": {"on_each_member's_sign": {"agree": 5, "disagree": 0}, "on_each_pair's_order": {"agree": 7, "disagree": 0, "too_close_to_tell": 3}}, "all methods": {"on_each_member's_sign": {"agree": 4, "disagree": 1}, "on_each_pair's_order": {"agree": 7, "disagree": 0, "too_close_to_tell": 3}}, "HSE06-D3(BJ) against r²SCAN+rVV10": {"on_each_member's_sign": {"agree": 5, "disagree": 0}, "on_each_pair's_order": {"agree": 7, "disagree": 0, "too_close_to_tell": 3}, "mean_difference": 0.076, "mean_absolute_difference_as_percent_of_the_mean_size": 7.6, "mean_absolute_difference_in_changes_between_members_as_percent_of_their_mean_size": 4.9}, "rev-vdW-DF2 against r²SCAN+rVV10": {"on_each_member's_sign": {"agree": 5, "disagree": 0}, "on_each_pair's_order": {"agree": 9, "disagree": 0, "too_close_to_tell": 1}, "mean_difference": 0.138, "mean_absolute_difference_as_percent_of_the_mean_size": 13.8, "mean_absolute_difference_in_changes_between_members_as_percent_of_their_mean_size": 11.7}, "RPBE against r²SCAN+rVV10": {"on_each_member's_sign": {"agree": 4, "disagree": 1}, "on_each_pair's_order": {"agree": 7, "disagree": 0, "too_close_to_tell": 3}, "mean_difference": 0.556, "mean_absolute_difference_as_percent_of_the_mean_size": 55.7, "mean_absolute_difference_in_changes_between_members_as_percent_of_their_mean_size": 8.1}}}]}